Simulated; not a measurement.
{"material": "amorphous Y₀.₆Al₀.₄O₁.₀₉N₀.₂₇ on GaN", "family": "amorphous insulators on GaN and silicon carbide", "design": {"channel": "GaN", "host": "Y", "guest": "Al", "share": 0.4, "nitrogen": 0.2}, "what": "one periodic stack of amorphous Y₀.₆Al₀.₄O₁.₀₉N₀.₂₇ and GaN(0001), with two interfaces", "formula": "Al20Ga120Y30H18N136O60", "method": "Quenched from the melt with the learned potential PET-MAD, and partly relaxed in r²SCAN with the channel's inner planes held. The barriers use this stack's line-up, HSE06 edges for the channel, and dielectric-dependent PBE0 edges for the vibrating glass. The channel is two mirrored halves, whose backs are capped with hydrogen and face each other across a gap.", "check_against_measurements": {"summary": "Barriers for holes were compared with 18 photoemission values from three groups, mostly of simple oxides on GaN. A change of insulator within one group's values was 0.63 eV off, against 1.03 eV for predicting no change, but among the metal oxides alone it was hardly better than predicting no change. Barriers for electrons failed the same check (1.6 eV off, no better than no change), and oxynitrides, the interface's own dipole and the other properties are unchecked.", "properties": {"barrier for holes": {"bar": "missed, with an error in a change of 0.63 eV, where 0.5 was allowed and predicting no change gives 1.03", "least_change_taken_as_resolved": "0.65 eV"}}, "failed": {"barrier for electrons": "an error in a change of 1.63 eV, against a bar of 0.50 and 1.60 for predicting no change"}}, "known_limit": "Against 12 measured cases on GaN and SiC, ten of this method's conduction edges were within about 0.8 eV, as often high as low. MgO's was about 3 eV too low, and that of an oxide of Al and Ti 1.5 eV too high. So a change in the barrier for electrons between insulators was no better than predicting none.", "caveats": ["By our own rule, a cell is partly crystallised if its cations' strongest Bragg peak is over half a perfect crystal's. Glassy ones have 0.15 to 0.4 of it, and some lie between.", "The hybrid's gaps of these glasses can miss those of real films by about 2 eV either way. Silica's is 9.9 eV against a measured 8.9 (Afanas'ev and Stesmans, 2000), and MgO's barriers on GaN are 2.3 eV for holes and 0.1 for electrons, against a measured 1.2 and 2.8 (Supardan and colleagues, 2019)."], "quench_ps": 13.8, "partly_crystallised": false, "strongest_bragg_peak_of_the_cations": 0.311, "barriers_ev": {"electrons": 2.044, "holes": -0.473}, "r2scan_gap_at_one_k_point_ev": 0.959, "largest_force_left_ev_angstrom": 0.095, "structure_from_learned_potential": {"lattice_angstrom": [[9.567, 5.524, 0.0], [-9.567, 5.524, 0.0], [0.0, 0.0, 47.053]], "sites_fractional": [["Ga", 0.9998, 0.5, 0.5953], ["Ga", 0.1619, 0.835, 0.5947], ["Ga", 0.9971, 0.0027, 0.5974], ["Ga", 0.1604, 0.3295, 0.5975], ["Ga", 0.3307, 0.6722, 0.5972], ["Ga", 0.328, 0.1655, 0.596], ["Ga", 0.4967, 0.5009, 0.5884], ["Ga", 0.6578, 0.8325, 0.5977], ["Ga", 0.494, 0.0015, 0.5952], ["Ga", 0.664, 0.334, 0.5959], ["Ga", 0.833, 0.6694, 0.5988], ["Ga", 0.8272, 0.1651, 0.5972], ["N", 0.1645, 0.6677, 0.582], ["N", 0.3296, 0.0022, 0.5814], ["N", 0.1622, 0.1676, 0.5827], ["N", 0.3284, 0.5011, 0.5835], ["N", 0.4963, 0.8342, 0.5824], ["N", 0.4966, 0.3336, 0.582], ["N", 0.6655, 0.6687, 0.5834], ["N", 0.8268, 0.9968, 0.5838], ["N", 0.6622, 0.1673, 0.5827], ["N", 0.8326, 0.503, 0.5835], ["N", 0.9941, 0.8346, 0.583], ["N", 0.9953, 0.3304, 0.5827], ["Ga", 0.1665, 0.6669, 0.5408], ["Ga", 0.333, 0.0002, 0.5405], ["Ga", 0.1657, 0.1665, 0.5413], ["Ga", 0.3302, 0.5, 0.5406], ["Ga", 0.4998, 0.8334, 0.5411], ["Ga", 0.4996, 0.3312, 0.54], ["Ga", 0.6693, 0.6694, 0.5407], ["Ga", 0.8329, 0.9998, 0.5418], ["Ga", 0.6666, 0.1665, 0.5411], ["Ga", 0.8337, 0.501, 0.5415], ["Ga", 0.9992, 0.8338, 0.5414], ["Ga", 0.999, 0.3325, 0.5412], ["N", 0.0, 0.5, 0.5275], ["N", 0.1667, 0.8333, 0.5275], ["N", 0.0, 0.0, 0.5275], ["N", 0.1667, 0.3333, 0.5275], ["N", 0.3333, 0.6667, 0.5275], ["N", 0.3333, 0.1667, 0.5275], ["N", 0.5, 0.5, 0.5275], ["N", 0.6667, 0.8333, 0.5275], ["N", 0.5, 0.0, 0.5275], ["N", 0.6667, 0.3333, 0.5275], ["N", 0.8333, 0.6667, 0.5275], ["N", 0.8333, 0.1667, 0.5275], ["Ga", 0.0, 0.5, 0.4859], ["Ga", 0.1667, 0.8333, 0.4859], ["Ga", 0.0, 0.0, 0.4859], ["Ga", 0.1667, 0.3333, 0.4859], ["Ga", 0.3333, 0.6667, 0.4859], ["Ga", 0.3333, 0.1667, 0.4859], ["Ga", 0.5, 0.5, 0.4859], ["Ga", 0.6667, 0.8333, 0.4859], ["Ga", 0.5, 0.0, 0.4859], ["Ga", 0.6667, 0.3333, 0.4859], ["Ga", 0.8333, 0.6667, 0.4859], ["Ga", 0.8333, 0.1667, 0.4859], ["N", 0.1667, 0.6667, 0.4723], ["N", 0.3333, 1.0, 0.4723], ["N", 0.1667, 0.1667, 0.4723], ["N", 0.3333, 0.5, 0.4723], ["N", 0.5, 0.8333, 0.4723], ["N", 0.5, 0.3333, 0.4723], ["N", 0.6667, 0.6667, 0.4723], ["N", 0.8333, 1.0, 0.4723], ["N", 0.6667, 0.1667, 0.4723], ["N", 0.8333, 0.5, 0.4723], ["N", 0.0, 0.8333, 0.4723], ["N", 1.0, 0.3333, 0.4723], ["Ga", 0.1667, 0.6667, 0.4307], ["Ga", 0.3333, 1.0, 0.4307], ["Ga", 0.1667, 0.1667, 0.4307], ["Ga", 0.3333, 0.5, 0.4307], ["Ga", 0.5, 0.8333, 0.4307], ["Ga", 0.5, 0.3333, 0.4307], ["Ga", 0.6667, 0.6667, 0.4307], ["Ga", 0.8333, 1.0, 0.4307], ["Ga", 0.6667, 0.1667, 0.4307], ["Ga", 0.8333, 0.5, 0.4307], ["Ga", 0.0, 0.8333, 0.4307], ["Ga", 1.0, 0.3333, 0.4307], ["N", 0.0, 0.5, 0.4171], ["N", 0.1667, 0.8333, 0.4171], ["N", 0.0, 0.0, 0.4171], ["N", 0.1667, 0.3333, 0.4171], ["N", 0.3333, 0.6667, 0.4171], ["N", 0.3333, 0.1667, 0.4171], ["N", 0.5, 0.5, 0.4171], ["N", 0.6667, 0.8333, 0.4171], ["N", 0.5, 0.0, 0.4171], ["N", 0.6667, 0.3333, 0.4171], ["N", 0.8333, 0.6667, 0.4171], ["N", 0.8333, 0.1667, 0.4171], ["Ga", 0.0, 0.5, 0.3755], ["Ga", 0.1667, 0.8333, 0.3755], ["Ga", 0.0, 0.0, 0.3755], ["Ga", 0.1667, 0.3333, 0.3755], ["Ga", 0.3333, 0.6667, 0.3755], ["Ga", 0.3333, 0.1667, 0.3755], ["Ga", 0.5, 0.5, 0.3755], ["Ga", 0.6667, 0.8333, 0.3755], ["Ga", 0.5, 0.0, 0.3755], ["Ga", 0.6667, 0.3333, 0.3755], ["Ga", 0.8333, 0.6667, 0.3755], ["Ga", 0.8333, 0.1667, 0.3755], ["N", 0.1667, 0.6667, 0.3619], ["N", 0.3333, 1.0, 0.3619], ["N", 0.1667, 0.1667, 0.3619], ["N", 0.3333, 0.5, 0.3619], ["N", 0.5, 0.8333, 0.3619], ["N", 0.5, 0.3333, 0.3619], ["N", 0.6667, 0.6667, 0.3619], ["N", 0.8333, 1.0, 0.3619], ["N", 0.6667, 0.1667, 0.3619], ["N", 0.8333, 0.5, 0.3619], ["N", 0.0, 0.8333, 0.3619], ["N", 1.0, 0.3333, 0.3619], ["H", 0.3333, 1.0, 0.3402], ["H", 0.1667, 0.1667, 0.3402], ["H", 0.3333, 0.5, 0.3402], ["H", 0.5, 0.8333, 0.3402], ["H", 0.6667, 0.6667, 0.3402], ["H", 0.6667, 0.1667, 0.3402], ["H", 0.8333, 0.5, 0.3402], ["H", 0.0, 0.8333, 0.3402], ["H", 1.0, 0.3333, 0.3402], ["Ga", 0.0045, 0.5042, 0.0072], ["Ga", 0.1798, 0.841, 0.0013], ["Ga", 0.0076, 0.0004, 0.0006], ["Ga", 0.1795, 0.339, 0.999], ["Ga", 0.3424, 0.6717, 0.0023], ["Ga", 0.3424, 0.1696, 0.9995], ["Ga", 0.5095, 0.5013, 0.0018], ["Ga", 0.6687, 0.836, 0.9969], ["Ga", 0.5032, 0.0038, 0.9976], ["Ga", 0.672, 0.3391, 0.9948], ["Ga", 0.8442, 0.6742, 0.9963], ["Ga", 0.8374, 0.1656, 0.0075], ["N", 0.1728, 0.6685, 0.0142], ["N", 0.3427, 0.0065, 0.0147], ["N", 0.1726, 0.1707, 0.013], ["N", 0.3408, 0.5032, 0.0145], ["N", 0.5062, 0.8397, 0.0143], ["N", 0.5094, 0.3349, 0.0139], ["N", 0.6775, 0.6725, 0.012], ["N", 0.8395, 0.9999, 0.0137], ["N", 0.6734, 0.1736, 0.0124], ["N", 0.837, 0.5043, 0.0121], ["N", 0.0064, 0.8335, 0.0139], ["N", 0.0077, 0.336, 0.0124], ["Ga", 0.1695, 0.6692, 0.0564], ["Ga", 0.3352, 0.0016, 0.0554], ["Ga", 0.1681, 0.1668, 0.0548], ["Ga", 0.3348, 0.5005, 0.0556], ["Ga", 0.5019, 0.8354, 0.055], ["Ga", 0.501, 0.3329, 0.0549], ["Ga", 0.6688, 0.6683, 0.0542], ["Ga", 0.8334, 0.9969, 0.0558], ["Ga", 0.6643, 0.1674, 0.055], ["Ga", 0.8304, 0.5005, 0.0549], ["Ga", 0.0, 0.8323, 0.055], ["Ga", 0.0025, 0.3336, 0.0567], ["N", 0.0, 0.5, 0.0688], ["N", 0.1667, 0.8333, 0.0688], ["N", 0.0, 0.0, 0.0688], ["N", 0.1667, 0.3333, 0.0688], ["N", 0.3333, 0.6667, 0.0688], ["N", 0.3333, 0.1667, 0.0688], ["N", 0.5, 0.5, 0.0688], ["N", 0.6667, 0.8333, 0.0688], ["N", 0.5, 0.0, 0.0688], ["N", 0.6667, 0.3333, 0.0688], ["N", 0.8333, 0.6667, 0.0688], ["N", 0.8333, 0.1667, 0.0688], ["Ga", 0.0, 0.5, 0.1104], ["Ga", 0.1667, 0.8333, 0.1104], ["Ga", 0.0, 0.0, 0.1104], ["Ga", 0.1667, 0.3333, 0.1104], ["Ga", 0.3333, 0.6667, 0.1104], ["Ga", 0.3333, 0.1667, 0.1104], ["Ga", 0.5, 0.5, 0.1104], ["Ga", 0.6667, 0.8333, 0.1104], ["Ga", 0.5, 0.0, 0.1104], ["Ga", 0.6667, 0.3333, 0.1104], ["Ga", 0.8333, 0.6667, 0.1104], ["Ga", 0.8333, 0.1667, 0.1104], ["N", 0.1667, 0.6667, 0.124], ["N", 0.3333, 1.0, 0.124], ["N", 0.1667, 0.1667, 0.124], ["N", 0.3333, 0.5, 0.124], ["N", 0.5, 0.8333, 0.124], ["N", 0.5, 0.3333, 0.124], ["N", 0.6667, 0.6667, 0.124], ["N", 0.8333, 1.0, 0.124], ["N", 0.6667, 0.1667, 0.124], ["N", 0.8333, 0.5, 0.124], ["N", 0.0, 0.8333, 0.124], ["N", 1.0, 0.3333, 0.124], ["Ga", 0.1667, 0.6667, 0.1656], ["Ga", 0.3333, 1.0, 0.1656], ["Ga", 0.1667, 0.1667, 0.1656], ["Ga", 0.3333, 0.5, 0.1656], ["Ga", 0.5, 0.8333, 0.1656], ["Ga", 0.5, 0.3333, 0.1656], ["Ga", 0.6667, 0.6667, 0.1656], ["Ga", 0.8333, 1.0, 0.1656], ["Ga", 0.6667, 0.1667, 0.1656], ["Ga", 0.8333, 0.5, 0.1656], ["Ga", 0.0, 0.8333, 0.1656], ["Ga", 1.0, 0.3333, 0.1656], ["N", 0.0, 0.5, 0.1792], ["N", 0.1667, 0.8333, 0.1792], ["N", 0.0, 0.0, 0.1792], ["N", 0.1667, 0.3333, 0.1792], ["N", 0.3333, 0.6667, 0.1792], ["N", 0.3333, 0.1667, 0.1792], ["N", 0.5, 0.5, 0.1792], ["N", 0.6667, 0.8333, 0.1792], ["N", 0.5, 0.0, 0.1792], ["N", 0.6667, 0.3333, 0.1792], ["N", 0.8333, 0.6667, 0.1792], ["N", 0.8333, 0.1667, 0.1792], ["Ga", 0.0, 0.5, 0.2208], ["Ga", 0.1667, 0.8333, 0.2208], ["Ga", 0.0, 0.0, 0.2208], ["Ga", 0.1667, 0.3333, 0.2208], ["Ga", 0.3333, 0.6667, 0.2208], ["Ga", 0.3333, 0.1667, 0.2208], ["Ga", 0.5, 0.5, 0.2208], ["Ga", 0.6667, 0.8333, 0.2208], ["Ga", 0.5, 0.0, 0.2208], ["Ga", 0.6667, 0.3333, 0.2208], ["Ga", 0.8333, 0.6667, 0.2208], ["Ga", 0.8333, 0.1667, 0.2208], ["N", 0.1667, 0.6667, 0.2344], ["N", 0.3333, 1.0, 0.2344], ["N", 0.1667, 0.1667, 0.2344], ["N", 0.3333, 0.5, 0.2344], ["N", 0.5, 0.8333, 0.2344], ["N", 0.5, 0.3333, 0.2344], ["N", 0.6667, 0.6667, 0.2344], ["N", 0.8333, 1.0, 0.2344], ["N", 0.6667, 0.1667, 0.2344], ["N", 0.8333, 0.5, 0.2344], ["N", 0.0, 0.8333, 0.2344], ["N", 1.0, 0.3333, 0.2344], ["H", 0.3333, 1.0, 0.2561], ["H", 0.1667, 0.1667, 0.2561], ["H", 0.3333, 0.5, 0.2561], ["H", 0.5, 0.8333, 0.2561], ["H", 0.6667, 0.6667, 0.2561], ["H", 0.6667, 0.1667, 0.2561], ["H", 0.8333, 0.5, 0.2561], ["H", 0.0, 0.8333, 0.2561], ["H", 1.0, 0.3333, 0.2561], ["N", 0.6588, 0.8512, 0.958], ["Y", 0.8508, 0.8793, 0.8528], ["Y", 0.5999, 0.913, 0.7262], ["O", 0.8559, 0.3259, 0.6896], ["Al", 0.8135, 0.516, 0.7682], ["O", 0.9531, 0.1442, 0.9309], ["O", 0.5866, 0.1241, 0.7084], ["Y", 0.3652, 0.0543, 0.7267], ["O", 0.7865, 0.3783, 0.7429], ["N", 0.7864, 0.9999, 0.6932], ["O", 0.6936, 0.4022, 0.8657], ["O", 0.4027, 0.5686, 0.9146], ["O", 0.5582, 0.7119, 0.743], ["Al", 0.5792, 0.8812, 0.8866], ["Al", 0.0825, 0.7933, 0.8889], ["Y", 0.3968, 0.0168, 0.8409], ["Y", 0.9712, 0.2309, 0.6702], ["O", 0.6895, 0.4215, 0.7961], ["Y", 0.0918, 0.9725, 0.7939], ["Y", 0.8361, 0.4927, 0.6585], ["N", 0.7805, 0.6443, 0.7517], ["Y", 0.3621, 0.0239, 0.9259], ["O", 0.0222, 0.0848, 0.866], ["O", 0.4333, 0.8293, 0.9109], ["O", 0.6572, 0.3474, 0.6345], ["O", 0.1581, 0.4839, 0.6853], ["O", 0.5859, 0.1123, 0.8149], ["Al", 0.7169, 0.2645, 0.8768], ["O", 0.8806, 0.7743, 0.8142], ["O", 0.0149, 0.4976, 0.6351], ["Al", 0.8581, 0.077, 0.7791], ["Al", 0.3645, 0.5198, 0.9495], ["Al", 0.9432, 0.0358, 0.7187], ["O", 0.8886, 0.6943, 0.9565], ["O", 0.0706, 0.6454, 0.7294], ["O", 0.0594, 0.6471, 0.9104], ["N", 0.0516, 0.2278, 0.7143], ["N", 0.9222, 0.2671, 0.7768], ["N", 0.322, 0.6767, 0.6383], ["Al", 0.5441, 0.5885, 0.8927], ["Y", 0.8314, 0.8571, 0.6619], ["Al", 0.318, 0.8434, 0.6491], ["N", 0.4781, 0.58, 0.797], ["O", 0.1984, 0.8533, 0.963], ["O", 0.2091, 0.3658, 0.9601], ["Y", 0.2737, 0.3711, 0.7085], ["Y", 0.1989, 0.7369, 0.7713], ["Al", 0.7091, 0.3092, 0.7091], ["Y", 0.668, 0.2013, 0.7748], ["O", 0.3267, 0.1988, 0.6943], ["O", 0.277, 0.8886, 0.6835], ["O", 0.479, 0.8184, 0.6834], ["Y", 0.241, 0.2617, 0.8548], ["N", 0.9217, 0.9707, 0.7579], ["O", 0.4926, 0.4828, 0.9624], ["O", 0.2081, 0.3914, 0.8257], ["Y", 0.1657, 0.1734, 0.9327], ["Y", 0.9831, 0.7932, 0.7318], ["O", 0.0172, 0.9804, 0.962], ["O", 0.1751, 0.8484, 0.6333], ["Y", 0.9493, 0.2155, 0.8877], ["O", 0.3574, 0.6677, 0.9628], ["O", 0.1617, 0.371, 0.889], ["O", 0.4744, 0.1949, 0.7607], ["O", 0.4032, 0.1951, 0.8583], ["Y", 0.0291, 0.4085, 0.8125], ["O", 0.2303, 0.8248, 0.8678], ["Al", 0.0544, 0.8487, 0.9476], ["Y", 0.6388, 0.0436, 0.6658], ["Y", 0.0027, 0.3885, 0.7355], ["Al", 0.4106, 0.5732, 0.7609], ["O", 0.6853, 0.0184, 0.7643], ["N", 0.505, 0.0023, 0.9581], ["O", 0.844, 0.3365, 0.905], ["N", 0.7942, 0.9827, 0.8149], ["O", 0.1543, 0.348, 0.6367], ["O", 0.8309, 0.6729, 0.6382], ["Y", 0.8489, 0.5739, 0.8346], ["Y", 0.2632, 0.6988, 0.7066], ["O", 0.6315, 0.8096, 0.6375], ["Y", 0.7191, 0.7695, 0.7826], ["O", 0.0348, 0.5629, 0.8452], ["O", 0.2573, 0.1677, 0.8088], ["O", 0.725, 0.0286, 0.9032], ["O", 0.4716, 0.983, 0.6344], ["Al", 0.2041, 0.7093, 0.8367], ["N", 0.6755, 0.3498, 0.9548], ["N", 0.6674, 0.7744, 0.8859], ["O", 0.3778, 0.8586, 0.7398], ["O", 0.4219, 0.4259, 0.7457], ["O", 0.3548, 0.1837, 0.9605], ["O", 0.0015, 0.0121, 0.6369], ["O", 0.8086, 0.1507, 0.636], ["O", 0.614, 0.4875, 0.9113], ["Al", 0.4798, 0.6919, 0.6592], ["O", 0.1726, 0.9223, 0.7568], ["O", 0.3885, 0.2598, 0.9121], ["O", 0.8081, 0.2188, 0.8515], ["N", 0.4689, 0.5383, 0.677], ["O", 0.5549, 0.9497, 0.8552], ["O", 0.9714, 0.5673, 0.7871], ["O", 0.9185, 0.7281, 0.8714], ["Al", 0.4907, 0.8347, 0.9469], ["Y", 0.1792, 0.0151, 0.6638], ["Y", 0.4864, 0.3474, 0.6616], ["Al", 0.6943, 0.0565, 0.8316], ["Al", 0.1715, 0.5087, 0.6482], ["Y", 0.7082, 0.1642, 0.9368], ["O", 0.4629, 0.4578, 0.8656], ["Al", 0.5133, 0.3538, 0.9416], ["Y", 0.6121, 0.5599, 0.719], ["O", 0.2526, 0.5405, 0.7431], ["O", 0.2196, 0.8523, 0.8129], ["Y", 0.8303, 0.5223, 0.9206], ["O", 0.3301, 0.6593, 0.8526], ["O", 0.5696, 0.1652, 0.8997], ["O", 0.3294, 0.1788, 0.6344], ["Al", 0.5148, 0.339, 0.8811], ["Al", 0.3468, 0.5675, 0.8224], ["N", 0.669, 0.4301, 0.6919], ["Y", 0.4539, 0.3432, 0.7893], ["Y", 0.8174, 0.9114, 0.9267], ["O", 0.2343, 0.6217, 0.8042], ["N", 0.1226, 0.9404, 0.9139], ["Y", 0.2341, 0.6028, 0.8942], ["N", 0.996, 0.9222, 0.696]]}, "structure_after_r2scan": {"lattice_angstrom": [[9.567, 5.524, 0.0], [-9.567, 5.524, 0.0], [0.0, 0.0, 47.053]], "sites_fractional": [["Ga", 0.9963, 0.4967, 0.5955], ["Ga", 0.162, 0.832, 0.5957], ["Ga", 0.9943, 0.9988, 0.5977], ["Ga", 0.1578, 0.3262, 0.5972], ["Ga", 0.3271, 0.6683, 0.5973], ["Ga", 0.3249, 0.1616, 0.5963], ["Ga", 0.4955, 0.4989, 0.5889], ["Ga", 0.6546, 0.8282, 0.5977], ["Ga", 0.492, 0.9985, 0.5962], ["Ga", 0.6606, 0.3305, 0.5961], ["Ga", 0.8311, 0.6658, 0.5987], ["Ga", 0.8248, 0.1613, 0.5973], ["N", 0.1613, 0.6643, 0.582], ["N", 0.3286, 0.9995, 0.5817], ["N", 0.1594, 0.164, 0.5827], ["N", 0.3265, 0.498, 0.5833], ["N", 0.4936, 0.8315, 0.5826], ["N", 0.4935, 0.3305, 0.582], ["N", 0.6645, 0.6661, 0.583], ["N", 0.8245, 0.9932, 0.5837], ["N", 0.66, 0.1643, 0.5828], ["N", 0.8295, 0.4992, 0.5833], ["N", 0.9943, 0.832, 0.5833], ["N", 0.9927, 0.3276, 0.5826], ["Ga", 0.166, 0.6667, 0.5411], ["Ga", 0.333, 0.9998, 0.541], ["Ga", 0.1653, 0.1661, 0.5415], ["Ga", 0.3302, 0.4998, 0.5408], ["Ga", 0.4994, 0.8334, 0.5414], ["Ga", 0.4992, 0.3311, 0.5404], ["Ga", 0.6691, 0.669, 0.5409], ["Ga", 0.8325, 0.9993, 0.542], ["Ga", 0.666, 0.1659, 0.5415], ["Ga", 0.8334, 0.5006, 0.5417], ["Ga", 0.9995, 0.8336, 0.5419], ["Ga", 0.9986, 0.3322, 0.5414], ["N", 0.0, 0.5, 0.5275], ["N", 0.1667, 0.8333, 0.5275], ["N", 0.0, 0.0, 0.5275], ["N", 0.1667, 0.3333, 0.5275], ["N", 0.3333, 0.6667, 0.5275], ["N", 0.3333, 0.1667, 0.5275], ["N", 0.5, 0.5, 0.5275], ["N", 0.6667, 0.8333, 0.5275], ["N", 0.5, 0.0, 0.5275], ["N", 0.6667, 0.3333, 0.5275], ["N", 0.8333, 0.6667, 0.5275], ["N", 0.8333, 0.1667, 0.5275], ["Ga", 0.0, 0.5, 0.4859], ["Ga", 0.1667, 0.8333, 0.4859], ["Ga", 0.0, 0.0, 0.4859], ["Ga", 0.1667, 0.3333, 0.4859], ["Ga", 0.3333, 0.6667, 0.4859], ["Ga", 0.3333, 0.1667, 0.4859], ["Ga", 0.5, 0.5, 0.4859], ["Ga", 0.6667, 0.8333, 0.4859], ["Ga", 0.5, 0.0, 0.4859], ["Ga", 0.6667, 0.3333, 0.4859], ["Ga", 0.8333, 0.6667, 0.4859], ["Ga", 0.8333, 0.1667, 0.4859], ["N", 0.1667, 0.6667, 0.4723], ["N", 0.3333, 1.0, 0.4723], ["N", 0.1667, 0.1667, 0.4723], ["N", 0.3333, 0.5, 0.4723], ["N", 0.5, 0.8333, 0.4723], ["N", 0.5, 0.3333, 0.4723], ["N", 0.6667, 0.6667, 0.4723], ["N", 0.8333, 1.0, 0.4723], ["N", 0.6667, 0.1667, 0.4723], ["N", 0.8333, 0.5, 0.4723], ["N", 0.0, 0.8333, 0.4723], ["N", 1.0, 0.3333, 0.4723], ["Ga", 0.1667, 0.6667, 0.4307], ["Ga", 0.3333, 1.0, 0.4307], ["Ga", 0.1667, 0.1667, 0.4307], ["Ga", 0.3333, 0.5, 0.4307], ["Ga", 0.5, 0.8333, 0.4307], ["Ga", 0.5, 0.3333, 0.4307], ["Ga", 0.6667, 0.6667, 0.4307], ["Ga", 0.8333, 1.0, 0.4307], ["Ga", 0.6667, 0.1667, 0.4307], ["Ga", 0.8333, 0.5, 0.4307], ["Ga", 0.0, 0.8333, 0.4307], ["Ga", 1.0, 0.3333, 0.4307], ["N", 0.0, 0.5, 0.4171], ["N", 0.1667, 0.8333, 0.4171], ["N", 0.0, 0.0, 0.4171], ["N", 0.1667, 0.3333, 0.4171], ["N", 0.3333, 0.6667, 0.4171], ["N", 0.3333, 0.1667, 0.4171], ["N", 0.5, 0.5, 0.4171], ["N", 0.6667, 0.8333, 0.4171], ["N", 0.5, 0.0, 0.4171], ["N", 0.6667, 0.3333, 0.4171], ["N", 0.8333, 0.6667, 0.4171], ["N", 0.8333, 0.1667, 0.4171], ["Ga", 0.0, 0.5, 0.3755], ["Ga", 0.1667, 0.8333, 0.3755], ["Ga", 0.0, 0.0, 0.3755], ["Ga", 0.1667, 0.3333, 0.3755], ["Ga", 0.3333, 0.6667, 0.3755], ["Ga", 0.3333, 0.1667, 0.3755], ["Ga", 0.5, 0.5, 0.3755], ["Ga", 0.6667, 0.8333, 0.3755], ["Ga", 0.5, 0.0, 0.3755], ["Ga", 0.6667, 0.3333, 0.3755], ["Ga", 0.8333, 0.6667, 0.3755], ["Ga", 0.8333, 0.1667, 0.3755], ["N", 0.1667, 0.6667, 0.3619], ["N", 0.3333, 1.0, 0.3619], ["N", 0.1667, 0.1667, 0.3619], ["N", 0.3333, 0.5, 0.3619], ["N", 0.5, 0.8333, 0.3619], ["N", 0.5, 0.3333, 0.3619], ["N", 0.6667, 0.6667, 0.3619], ["N", 0.8333, 1.0, 0.3619], ["N", 0.6667, 0.1667, 0.3619], ["N", 0.8333, 0.5, 0.3619], ["N", 0.0, 0.8333, 0.3619], ["N", 1.0, 0.3333, 0.3619], ["H", 0.3333, 1.0, 0.3402], ["H", 0.1667, 0.1667, 0.3402], ["H", 0.3333, 0.5, 0.3402], ["H", 0.5, 0.8333, 0.3402], ["H", 0.6667, 0.6667, 0.3402], ["H", 0.6667, 0.1667, 0.3402], ["H", 0.8333, 0.5, 0.3402], ["H", 0.0, 0.8333, 0.3402], ["H", 1.0, 0.3333, 0.3402], ["Ga", 0.0035, 0.504, 0.0065], ["Ga", 0.1784, 0.8408, 0.0008], ["Ga", 0.0054, 0.9983, 0.0002], ["Ga", 0.1775, 0.3377, 0.9994], ["Ga", 0.341, 0.6705, 0.0021], ["Ga", 0.3406, 0.1689, 0.9997], ["Ga", 0.5076, 0.5003, 0.0011], ["Ga", 0.6666, 0.834, 0.9966], ["Ga", 0.5022, 0.0034, 0.9974], ["Ga", 0.6709, 0.338, 0.9943], ["Ga", 0.843, 0.6729, 0.9955], ["Ga", 0.8364, 0.1643, 0.007], ["N", 0.172, 0.6682, 0.014], ["N", 0.3414, 0.0056, 0.0148], ["N", 0.1703, 0.169, 0.0132], ["N", 0.34, 0.5028, 0.0146], ["N", 0.5047, 0.8382, 0.0143], ["N", 0.5083, 0.335, 0.0138], ["N", 0.676, 0.6705, 0.0118], ["N", 0.8378, 0.9985, 0.0136], ["N", 0.673, 0.1729, 0.0125], ["N", 0.8362, 0.5037, 0.0121], ["N", 0.0052, 0.832, 0.0139], ["N", 0.0064, 0.3356, 0.0129], ["Ga", 0.1693, 0.6692, 0.056], ["Ga", 0.335, 0.0013, 0.0552], ["Ga", 0.1677, 0.1665, 0.0546], ["Ga", 0.335, 0.5006, 0.0555], ["Ga", 0.5017, 0.8353, 0.0548], ["Ga", 0.5009, 0.3332, 0.0546], ["Ga", 0.6687, 0.6678, 0.0538], ["Ga", 0.8332, 0.9968, 0.0555], ["Ga", 0.6643, 0.1675, 0.0547], ["Ga", 0.8302, 0.5006, 0.0545], ["Ga", 0.9998, 0.832, 0.0547], ["Ga", 0.0023, 0.3336, 0.0563], ["N", 0.0, 0.5, 0.0688], ["N", 0.1667, 0.8333, 0.0688], ["N", 0.0, 0.0, 0.0688], ["N", 0.1667, 0.3333, 0.0688], ["N", 0.3333, 0.6667, 0.0688], ["N", 0.3333, 0.1667, 0.0688], ["N", 0.5, 0.5, 0.0688], ["N", 0.6667, 0.8333, 0.0688], ["N", 0.5, 0.0, 0.0688], ["N", 0.6667, 0.3333, 0.0688], ["N", 0.8333, 0.6667, 0.0688], ["N", 0.8333, 0.1667, 0.0688], ["Ga", 0.0, 0.5, 0.1104], ["Ga", 0.1667, 0.8333, 0.1104], ["Ga", 0.0, 0.0, 0.1104], ["Ga", 0.1667, 0.3333, 0.1104], ["Ga", 0.3333, 0.6667, 0.1104], ["Ga", 0.3333, 0.1667, 0.1104], ["Ga", 0.5, 0.5, 0.1104], ["Ga", 0.6667, 0.8333, 0.1104], ["Ga", 0.5, 0.0, 0.1104], ["Ga", 0.6667, 0.3333, 0.1104], ["Ga", 0.8333, 0.6667, 0.1104], ["Ga", 0.8333, 0.1667, 0.1104], ["N", 0.1667, 0.6667, 0.124], ["N", 0.3333, 1.0, 0.124], ["N", 0.1667, 0.1667, 0.124], ["N", 0.3333, 0.5, 0.124], ["N", 0.5, 0.8333, 0.124], ["N", 0.5, 0.3333, 0.124], ["N", 0.6667, 0.6667, 0.124], ["N", 0.8333, 1.0, 0.124], ["N", 0.6667, 0.1667, 0.124], ["N", 0.8333, 0.5, 0.124], ["N", 0.0, 0.8333, 0.124], ["N", 1.0, 0.3333, 0.124], ["Ga", 0.1667, 0.6667, 0.1656], ["Ga", 0.3333, 1.0, 0.1656], ["Ga", 0.1667, 0.1667, 0.1656], ["Ga", 0.3333, 0.5, 0.1656], ["Ga", 0.5, 0.8333, 0.1656], ["Ga", 0.5, 0.3333, 0.1656], ["Ga", 0.6667, 0.6667, 0.1656], ["Ga", 0.8333, 1.0, 0.1656], ["Ga", 0.6667, 0.1667, 0.1656], ["Ga", 0.8333, 0.5, 0.1656], ["Ga", 0.0, 0.8333, 0.1656], ["Ga", 1.0, 0.3333, 0.1656], ["N", 0.0, 0.5, 0.1792], ["N", 0.1667, 0.8333, 0.1792], ["N", 0.0, 0.0, 0.1792], ["N", 0.1667, 0.3333, 0.1792], ["N", 0.3333, 0.6667, 0.1792], ["N", 0.3333, 0.1667, 0.1792], ["N", 0.5, 0.5, 0.1792], ["N", 0.6667, 0.8333, 0.1792], ["N", 0.5, 0.0, 0.1792], ["N", 0.6667, 0.3333, 0.1792], ["N", 0.8333, 0.6667, 0.1792], ["N", 0.8333, 0.1667, 0.1792], ["Ga", 0.0, 0.5, 0.2208], ["Ga", 0.1667, 0.8333, 0.2208], ["Ga", 0.0, 0.0, 0.2208], ["Ga", 0.1667, 0.3333, 0.2208], ["Ga", 0.3333, 0.6667, 0.2208], ["Ga", 0.3333, 0.1667, 0.2208], ["Ga", 0.5, 0.5, 0.2208], ["Ga", 0.6667, 0.8333, 0.2208], ["Ga", 0.5, 0.0, 0.2208], ["Ga", 0.6667, 0.3333, 0.2208], ["Ga", 0.8333, 0.6667, 0.2208], ["Ga", 0.8333, 0.1667, 0.2208], ["N", 0.1667, 0.6667, 0.2344], ["N", 0.3333, 1.0, 0.2344], ["N", 0.1667, 0.1667, 0.2344], ["N", 0.3333, 0.5, 0.2344], ["N", 0.5, 0.8333, 0.2344], ["N", 0.5, 0.3333, 0.2344], ["N", 0.6667, 0.6667, 0.2344], ["N", 0.8333, 1.0, 0.2344], ["N", 0.6667, 0.1667, 0.2344], ["N", 0.8333, 0.5, 0.2344], ["N", 0.0, 0.8333, 0.2344], ["N", 1.0, 0.3333, 0.2344], ["H", 0.3333, 1.0, 0.2561], ["H", 0.1667, 0.1667, 0.2561], ["H", 0.3333, 0.5, 0.2561], ["H", 0.5, 0.8333, 0.2561], ["H", 0.6667, 0.6667, 0.2561], ["H", 0.6667, 0.1667, 0.2561], ["H", 0.8333, 0.5, 0.2561], ["H", 0.0, 0.8333, 0.2561], ["H", 1.0, 0.3333, 0.2561], ["N", 0.6527, 0.8435, 0.9579], ["Y", 0.8242, 0.8555, 0.8521], ["Y", 0.5787, 0.8922, 0.7255], ["O", 0.8241, 0.2958, 0.687], ["Al", 0.7945, 0.4954, 0.7684], ["O", 0.9314, 0.1363, 0.933], ["O", 0.568, 0.1097, 0.7097], ["Y", 0.3433, 0.033, 0.7271], ["O", 0.7721, 0.3602, 0.7427], ["N", 0.7691, 0.9829, 0.6932], ["O", 0.6835, 0.3898, 0.8667], ["O", 0.379, 0.5541, 0.9135], ["O", 0.536, 0.6925, 0.7439], ["Al", 0.5726, 0.8749, 0.8864], ["Al", 0.0696, 0.7887, 0.8891], ["Y", 0.3779, 0.999, 0.8391], ["Y", 0.9643, 0.2228, 0.6699], ["O", 0.6703, 0.4, 0.7961], ["Y", 0.071, 0.9491, 0.7947], ["Y", 0.8246, 0.4823, 0.6592], ["N", 0.7603, 0.624, 0.7524], ["Y", 0.363, 0.0308, 0.9261], ["O", 0.9948, 0.0571, 0.862], ["O", 0.4295, 0.8283, 0.9114], ["O", 0.6475, 0.3418, 0.6344], ["O", 0.1402, 0.4678, 0.6846], ["O", 0.5668, 0.0918, 0.8137], ["Al", 0.7117, 0.2534, 0.8765], ["O", 0.8603, 0.7527, 0.8142], ["O", 0.0055, 0.4907, 0.6351], ["Al", 0.8368, 0.0532, 0.7789], ["Al", 0.3542, 0.5149, 0.949], ["Al", 0.9249, 0.0186, 0.7187], ["O", 0.8839, 0.6912, 0.956], ["O", 0.0511, 0.6276, 0.7293], ["O", 0.0534, 0.6488, 0.9122], ["N", 0.0356, 0.2117, 0.7145], ["N", 0.9046, 0.2441, 0.7777], ["N", 0.3138, 0.6663, 0.6378], ["Al", 0.5243, 0.5732, 0.8923], ["Y", 0.8211, 0.8465, 0.662], ["Al", 0.3235, 0.8381, 0.6517], ["N", 0.4502, 0.5508, 0.7978], ["O", 0.1943, 0.8527, 0.9627], ["O", 0.1995, 0.3652, 0.9608], ["Y", 0.2576, 0.3547, 0.7087], ["Y", 0.1773, 0.7112, 0.7719], ["Al", 0.6916, 0.2943, 0.7093], ["Y", 0.6483, 0.1805, 0.7737], ["O", 0.3123, 0.1871, 0.6941], ["O", 0.2627, 0.8775, 0.685], ["O", 0.4586, 0.8122, 0.681], ["Y", 0.2234, 0.226, 0.8557], ["N", 0.9042, 0.9503, 0.7579], ["O", 0.4835, 0.479, 0.962], ["O", 0.1795, 0.363, 0.83], ["Y", 0.1574, 0.1744, 0.9326], ["Y", 0.964, 0.7774, 0.7327], ["O", 0.0089, 0.9741, 0.9619], ["O", 0.1808, 0.8435, 0.634], ["Y", 0.942, 0.1973, 0.8872], ["O", 0.3526, 0.666, 0.9626], ["O", 0.1576, 0.2891, 0.8952], ["O", 0.4558, 0.178, 0.7602], ["O", 0.3955, 0.174, 0.8604], ["Y", 0.0008, 0.3779, 0.8147], ["O", 0.214, 0.8045, 0.8683], ["Al", 0.0497, 0.8457, 0.9468], ["Y", 0.6385, 0.0507, 0.6674], ["Y", 0.9862, 0.3665, 0.738], ["Al", 0.3888, 0.5513, 0.7617], ["O", 0.6691, 0.0011, 0.7625], ["N", 0.5052, 0.002, 0.9582], ["O", 0.846, 0.3311, 0.9034], ["N", 0.7656, 0.9553, 0.814], ["O", 0.1459, 0.3406, 0.6361], ["O", 0.8259, 0.6645, 0.6379], ["Y", 0.8323, 0.5565, 0.8342], ["Y", 0.2415, 0.6803, 0.7072], ["O", 0.6222, 0.7923, 0.6367], ["Y", 0.6955, 0.7473, 0.783], ["O", 0.0127, 0.542, 0.8459], ["O", 0.2491, 0.1367, 0.8104], ["O", 0.7236, 0.0187, 0.9015], ["O", 0.4719, 0.9796, 0.6351], ["Al", 0.1819, 0.6839, 0.8369], ["N", 0.6751, 0.3481, 0.9545], ["N", 0.6477, 0.7586, 0.8861], ["O", 0.3577, 0.8374, 0.7399], ["O", 0.4026, 0.4075, 0.7457], ["O", 0.3516, 0.1835, 0.9613], ["O", 0.9932, 0.0026, 0.6371], ["O", 0.8031, 0.1412, 0.6356], ["O", 0.6041, 0.4831, 0.9115], ["Al", 0.4705, 0.6835, 0.6588], ["O", 0.1534, 0.8995, 0.758], ["O", 0.3932, 0.2488, 0.9132], ["O", 0.7968, 0.2047, 0.85], ["N", 0.4577, 0.5303, 0.6774], ["O", 0.5383, 0.9382, 0.8555], ["O", 0.951, 0.5446, 0.7873], ["O", 0.9018, 0.7096, 0.8728], ["Al", 0.4883, 0.8339, 0.9476], ["Y", 0.1688, 0.0019, 0.6641], ["Y", 0.4742, 0.3376, 0.662], ["Al", 0.676, 0.0387, 0.8311], ["Al", 0.1619, 0.5002, 0.6479], ["Y", 0.7134, 0.1601, 0.936], ["O", 0.4483, 0.4395, 0.8657], ["Al", 0.5119, 0.352, 0.9419], ["Y", 0.5951, 0.5447, 0.7197], ["O", 0.2328, 0.5228, 0.7436], ["O", 0.1971, 0.8252, 0.8134], ["Y", 0.8225, 0.5172, 0.9175], ["O", 0.308, 0.6371, 0.8535], ["O", 0.5727, 0.1542, 0.9007], ["O", 0.32, 0.1704, 0.6344], ["Al", 0.5052, 0.3268, 0.8814], ["Al", 0.3199, 0.5376, 0.8239], ["N", 0.656, 0.4191, 0.6923], ["Y", 0.4374, 0.3224, 0.7895], ["Y", 0.81, 0.9005, 0.9267], ["O", 0.2081, 0.5908, 0.8052], ["N", 0.115, 0.9389, 0.913], ["Y", 0.2383, 0.6337, 0.8965], ["N", 0.9828, 0.9072, 0.6962]]}, "definitions": "The barrier for holes is the channel's valence edge less the insulator's, and that for electrons is the insulator's conduction edge less the channel's. By our own rule, the glass's valence edge passes over one filled level for every 20 anions, which in oxides usually puts it 0.2 to 0.7 eV under the highest, and with nitrogen can put it further. Its conduction edge passes over up to as many empty levels that are spread over fewer than ten atoms.", "run_times": ["r²SCAN and HSE06 on the channel's crystal (4 atoms): 11 s on 16 vCPUs (Intel Xeon).", "melt, quench and vibrations of the glass with PET-MAD, 6 runs (111 atoms): 3,149 to 3,688 s each on 4 vCPUs (AMD EPYC).", "r²SCAN relaxation of the glass in the DFT code, 6 runs (111 atoms): 101 to 685 s each on 16 vCPUs (AMD EPYC, Intel Xeon).", "levels of the glass in the DFT code, once with HSE06 and twice with dielectric-dependent PBE0, 6 runs (111 atoms): 219 to 407 s each on 16 vCPUs (AMD EPYC, Intel Xeon).", "melt and quench of the insulator on the channel with PET-MAD, 10 runs (294 atoms): 663 to 2,223 s each on 16 vCPUs (AMD EPYC, Intel Xeon).", "r²SCAN relaxation of the stack in the DFT code, 10 runs (384 atoms): 368 to 1,001 s each on 16 vCPUs (AMD EPYC, Intel Xeon)."]}